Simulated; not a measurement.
{"formula": "Na2MnAlS4", "space_group": "I-4", "property": "refractive index and optical absorption", "method": {"name": "r²SCAN by independent particles, moved to HSE06's gap, without excitons, local fields, phonons or spin–orbit coupling", "program": "dft", "known_error": "We have no test on magnets, and in our tests on 54 other crystals with direct gaps over 1.2 eV, it missed the refractive index measured below the gap by 3% on average."}, "notes": ["In a magnet one shift for all transitions is crude, and those within an ion's own shell, which colour many such crystals, are missing.", "The onsets share the error of HSE06's gap. In our tests on 44 magnetic insulators of 3d metals, HSE06 missed the measured gap, mostly an edge of absorption, by 0.7 eV on average, and was usually too wide.", "The remaining notes are on the crystal's structure and ground state.", "r²SCAN can choose the wrong magnetic order, or give one to a crystal that really has none."], "caution": "Some of these results are doubtful; see the notes after them.", "structure": {"cell": {"a": 6.587, "c": 7.95}, "sites": [["Na", "2a", 0, 0, 0], ["Na", "2c", 0, 0.5, 0.25], ["Mn", "2b", 0, 0, 0.5], ["Al", "2d", 0, 0.5, 0.75], ["S", "8g", 0.1824, 0.266, 0.6075]], "relaxed_in": "r²SCAN", "starting_structure": "a calculated one from the Alexandria database"}, "values": {"refractive_index_at_long_wavelengths": 2.32, "electronic_permittivity": 5.4, "refractive_index_at_589_nm": 2.32, "refractive_index_at_589_nm_by_polarisation": {"across c": 2.34, "along c": 2.29}, "birefringence_at_long_wavelengths": 0.25, "birefringence_at_589_nm": 0.702, "abbe_number": null, "onset_of_direct_absorption_at_1_per_μm_eV": 1.85, "onset_above_band_gap_eV": 0.11, "onset_of_direct_absorption_at_10_per_μm_eV": 1.94, "direct_absorption_at_589_nm_per_μm": 15, "efficiency_of_an_ideal_solar_cell_0.5_μm_thick_by_direct_absorption_percent": 23.9}, "ground_state": {"method": "r²SCAN", "program": "dft", "energy_above_hull_meV_per_atom": 67, "magnetic_order": "antiferromagnetic"}, "notes_on_the_results": {"notes": ["Every transition is moved up by 0.68 eV, which makes the least direct gap 1.85 eV, as in HSE06. The band gap in HSE06 is 1.74 eV, and without phonons nothing is absorbed between the two.", "The transition across r²SCAN's least direct gap is weak: its Kane energy 2|p|²/m is 0.13 eV, as a mean over polarisations (0.20 across c and 0.00 along c). No transition at that point up to 3.0 eV higher has a mean Kane energy of 1 eV. But absorption is strong just above that gap, so the transition across the least direct gap doesn't describe the edge.", "The polarisations' onsets lie close together: their spread, from where one reaches 1 per μm to where all do, is 0.02 eV.", "Up to 9 eV, the mean ε₂, smoothed by 0.1 eV, has peaks of 3.3 at 2.0 eV, 3.8 at 2.6 eV, 4.1 at 4.6 eV and 5.8 at 7.2 eV.", "Light of 589 nm lies above the direct gap, so the index there is the real part of a complex one, which we haven't tested and which can change fast with the wavelength. The mean index doesn't rise from 656 nm to 486, where it is 3.08 and 2.86, so it has no Abbe number.", "Sunlight (AM1.5G) offers 21.3 mA/cm² above the band gap of 1.74 eV, of which a film 500 nm thick on a mirror, with no reflection at its front, absorbs 18.1 by direct transitions. With only the radiative loss of a perfect absorber with that gap, a film's efficiency would be 23.9%.", "The order of its spins splits polarisations that the given structure makes alike, so the spread of the onsets is unsure, and the birefringence may owe something to that order.", "The remaining notes are on the crystal's structure and ground state.", "Without a U, the gap in r²SCAN of a compound with moments on an open d shell can be several times too narrow."]}, "run_times": {"this_property": ["HSE06 single point with band energies (16 atoms, 30 k-points, bands at 7 k-points, spin-polarised): 69 s on 16 vCPUs (Intel Xeon).", "r²SCAN single point with independent-particle optics (16 atoms, 108 k-points, 136 bands, k·p interpolation between the k-points, spin-polarised): 71 s on 16 vCPUs (Intel Xeon).", "r²SCAN single point with independent-particle optics (16 atoms, 108 k-points, 1 k-point for the optics, 34 empty bands, spin-polarised): 62 s on 16 vCPUs (Intel Xeon).", "Together these used 54 vCPU-minutes."]}}